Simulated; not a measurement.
{"formula": "MgMnO2", "space_group": "Fd-3m", "property": "magnetocrystalline anisotropy and orbital moments", "method": {"name": "r²SCAN with spin–orbit coupling, in the projected form, by second variation, without the spins' canting", "program": "dft", "known_error": "On insulators with first-row d³ or high-spin d⁵ ions in our tests, it missed the measured anisotropy by up to 0.35 meV per magnetic atom. On eight of those in the DFT code, second variation missed by up to 0.13 meV, which was half of that crystal's measured value, and gave the wrong sign for one with a tiny anisotropy. r²SCAN has no unique form for spins that can tilt. On 60 random magnets with small cells, in the DFT code but with older PAW data and coarser k-meshes, the spin–orbit part in its multicollinear form, which we trust less, differed from the projected form's by a median of 21%, and had the other sign for 6."}, "notes": ["The anisotropy is for 0 K, and includes the dipolar energy. We haven't tested the orbital moments against measurements.", "The remaining notes are on the crystal's structure and ground state.", "In our tests on oxides of divalent Mn or Ni, the gap in r²SCAN with a U was mostly too narrow, by up to 1.8 eV.", "r²SCAN+U can choose the wrong magnetic order, or give one to a crystal that really has none."], "caution": "Some of these results are doubtful; see the notes after them.", "structure": {"origin_choice": 2, "cell": {"a": 8.661}, "sites": [["Mg", "16c", 0, 0, 0], ["Mn", "16d", 0.5, 0.5, 0.5], ["O", "32e", 0.2448, 0.2448, 0.2448]], "relaxed_in": "r²SCAN+U (U = 1.7 eV on Mn)", "starting_structure": "a calculated one from the Materials Project"}, "values": {"anisotropy_constant_MJ_per_m3": 0.27, "anisotropy_energy_meV_per_magnetic_atom": 0.069, "easy_axis": "c", "direction_is_clear_of_the_known_error": false, "orbital_moments_μB": {"spins along c": {"Mn": 0.002}, "spins along a": {"Mn": 0.002}}}, "ground_state": {"method": "r²SCAN+U", "program": "dft", "energy_above_hull_meV_per_atom": 19, "magnetic_order": "antiferromagnetic"}, "notes_on_the_results": {"notes": ["In the calculated order, spins are opposed in 2/3 of the Mn–Mn pairs at 3.06 Å. The real crystal's pattern can be another.", "Spin–orbit coupling is added to the collinear state by second variation. In r²SCAN the spin moments within atomic spheres are Mn ±4.20, O ±0.04 μB. This calculation leaves out the U, so its moments and gap differ from the ground state's. Without spin–orbit coupling, and on a rough k-mesh, the gap is about 2.2 eV.", "The easy axis comes out as c. Spins at right angles to it, along a, cost 0.069 meV per magnetic atom more, so K = 0.272 MJ/m³. In our tests on insulators semilocal functionals have missed by as much as this K, so which direction is easiest is in some doubt. The order has less symmetry than the crystal, and this is for the domain whose spins are reversed by the shortest step along [011] and kept by that along [110].", "In meV per magnetic atom, the energy along a less that along c is made of +0.004 from spin–orbit coupling in second variation and +0.065 from the dipolar fields between the atoms (without a sample's shape). Half the change in each element's spin–orbit energy is Mg +0.000, Mn +0.005, O +0.000. That splits what two elements cause together equally between them, and would add up to the first part if second order were exact.", "Orbital moments are means over a site's atoms, projected on orthogonalised (Löwdin) atomic orbitals, in second variation, and positive where parallel to the atom's spin.", "The dipolar part is summed over the spin density of the run without spin–orbit coupling. It leaves out each atom's field on itself, taking an atom to be all the points that lie nearest to it.", "In its projected form, r²SCAN sees the spin density only along the direction that is being tested, so a tilt of the spins away from that direction has no exchange field. Symmetry lets the spins cant when they lie along some of these directions. The projected form leaves out the energy of that canting, which can exceed the whole anisotropy, and reverse its sign. Second variation in the multicollinear form, which includes canting but can also give an ion a false anisotropy, above all one of spin ½, would make the whole energy along a less that along c +0.069 meV per magnetic atom, in place of +0.069.", "The finest k-mesh has 256 points, with a smearing of 0.05 eV. The directions are compared by their free energies at that smearing. The PAW data and the cutoff, of 594 eV, are the defaults of the DFT code.", "The remaining notes are on the crystal's structure and ground state.", "In its magnetic order, a distortion shifts atoms by up to 0.02 Å, which is averaged out in the structure that is given."]}, "run_times": {"this_property": ["r²SCAN single point (32 atoms, 32 k-points, spin-polarised): 12 s on 8 vCPUs (Intel Xeon).", "NumPy and SciPy, dipolar sum over the spin density: 13 s on 8 vCPUs (Intel Xeon).", "r²SCAN single point with force-theorem magnetic anisotropy, continued from the converged state, 3 runs (32 atoms, 32 k-points, spin-polarised): from 49 s to 3.2 min (256-point k-mesh for the non-self-consistent bands) on 8 vCPUs (Intel Xeon), summing to 6.7 min.", "Together these used 57 vCPU-minutes."]}}